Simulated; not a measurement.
{"material": "amorphous SiO₂/largely crystalline HfO₂ with an oxide layer of 75% Ga and 25% Sn", "family": "dipole layers between amorphous silica and largely crystalline hafnia", "design": {"dopant": "Ga", "codopant": "Sn", "share": 25}, "added_cations_1e14_per_cm2": {"Ga": 5.44, "Sn": 1.81}, "method": "Learned potentials made this structure. NEP89 quenched the two films, and PET-MAD relaxed them, and then, with every mass set to 25 u, melted the middle of the stack at 5000 K, held it at 3200 K for 4.5 ps, cooled it to 1400 K in 9 ps and then to 100 K, and relaxed it. r²SCAN at 500 eV (PAW, Γ point, dipole correction) then relaxed it for up to 12 steps, towards 0.12 eV/Å. Atoms tagged 0 stayed where the potentials put them, and those tagged 2 moved as one body. The undoped stacks' and crystalline oxides' values were calculated beforehand in the DFT code, with the same PAW files. A threshold shift is the vacuum step of a blank, which is the same stack with a layer of HfO₂, less this stack's.", "check_against_measurements": "This method missed its check: for six elements, differences between mean shifts were 0.32 V off, where 0.25 was allowed and predicting no change gives 0.44. That supports a large change's direction, and not its size. The other quantities are unchecked. No measured shift was compared for Ga. No measured shift was compared for Sn.", "limits": "There is no silicon channel, gate metal or fixed charge, and the layer was put at the interface by hand. The potentials have no explicit long-range electrostatics. PET-MAD's energies favour large dipoles more than r²SCAN's do, so it probably exaggerates differences between layers. The slab's free faces can set its gap. The melt's height is fixed by an assumed volume for each oxide, which the added thickness mostly repeats.", "note": "This is one small glass. Its step scatters from glass to glass by 0.6 to 1.2 V, depending on the layer, so only the mean of many is a prediction. A state's shares are as the DFT code divides it among the atoms, and another division would give other shares.", "zero_of_the_shifts": "The blank only adds HfO₂ to HfO₂, which should shift nothing, yet its vacuum step lies 0.26 ± 0.05 V from that of the stack with no layer, for an unknown cause. So the zero of these shifts is unsure by about that much, and those from the blank were mostly more negative than the measured ones.", "threshold_shift_of_all_cells_V": {"mean": 0.078, "standard_error": 0.067, "cells": 119, "mean_from_the_stack_with_no_layer": 0.344}, "r2SCAN": {"vacuum_step_hafnia_less_silica_eV": -1.398, "slab_gap_eV": 3.313, "highest_filled_state_shares": {"O": 0.95, "Si": 0.0, "Hf": 0.04, "Ga": 0.0, "Sn": 0.0}, "lowest_empty_state_shares": {"O": 0.53, "Si": 0.01, "Hf": 0.1, "Ga": 0.03, "Sn": 0.33}, "threshold_shift_V": 0.109, "largest_force_left_eV_per_angstrom": 0.077, "dopants": {"Ga": {"effective_coordination_number": 4.08, "oxygen_bond_angstrom": 1.872, "share_of_its_oxygens_on_Si": 0.33, "share_of_its_oxygens_on_Hf": 0.67}, "Sn": {"effective_coordination_number": 5.44, "oxygen_bond_angstrom": 2.076, "share_of_its_oxygens_on_Si": 0.1, "share_of_its_oxygens_on_Hf": 0.9}}, "Si_O_Si_bridges": 43, "oxygens_on_one_Si": 10, "O_O_bonds": 0}, "structure_from_the_learned_potentials": {"cell_angstrom": [10.5, 10.5, 28.0], "elements": "O O O Si O Si Si Si Si O O O Si O O Si O O Si O Si O O Si O Si O Si O Si O O O O O Si O O Si O Si O O O O O O Si O O O O O O O Si O Si Si Si Si O Si O O O O O Si O O O O Hf O Hf Hf O O O O O O O O O Hf Hf O O O Hf O Hf O O O O Hf O Hf O O O Hf O Hf Hf O O O O Hf Hf Hf O Hf Hf O Hf O O O Hf Hf Hf O O O Hf O Hf O O O O O O O O Hf O O O Ga O O O O O Ga Sn O Ga O O Sn Ga O O O Ga O O Ga", "tags": "101001111001011111000011000010001111110101010010000100011110101101010100221221221222211121211122222122112111212212211112111122121221112121111222111111111111111111111", "positions_angstrom": [[2.606, 5.205, 10.069], [8.64, 5.703, 7.326], [1.878, 9.659, 8.691], [5.654, 4.928, 6.516], [6.681, 10.021, 8.625], [5.462, 0.511, 8.63], [2.848, 4.101, 14.126], [2.954, 5.748, 11.538], [1.488, 4.752, 9.017], [6.353, 4.644, 7.962], [8.553, 8.902, 7.207], [0.32, 3.951, 9.76], [1.719, 0.686, 8.307], [6.68, 1.538, 15.6], [9.57, 6.065, 10.803], [0.026, 0.038, 10.456], [4.336, 9.855, 8.309], [0.982, 9.393, 11.138], [2.967, 1.622, 5.737], [2.766, 3.223, 5.426], [8.082, 9.222, 8.705], [2.188, 3.916, 7.795], [7.919, 7.848, 9.596], [2.312, 8.58, 11.52], [8.873, 7.211, 5.178], [7.969, 4.474, 8.172], [9.904, 9.843, 5.166], [2.728, 4.519, 6.38], [9.55, 3.715, 12.04], [0.227, 0.651, 5.707], [0.451, 7.987, 6.548], [4.494, 1.259, 5.244], [5.368, 1.261, 10.088], [9.362, 10.001, 9.45], [8.223, 4.23, 9.722], [3.19, 8.786, 8.708], [1.01, 1.175, 9.735], [7.098, 6.452, 11.743], [8.563, 2.838, 5.784], [3.068, 9.352, 12.758], [8.208, 5.837, 5.755], [9.699, 0.589, 11.802], [2.876, 1.287, 7.332], [5.103, 0.545, 12.663], [8.455, 3.114, 7.398], [5.592, 3.574, 5.65], [1.265, 6.564, 17.358], [9.53, 8.482, 5.994], [0.432, 0.506, 7.323], [6.58, 5.996, 5.707], [1.726, 0.815, 5.045], [2.058, 7.053, 12.004], [4.114, 5.325, 6.641], [0.811, 6.047, 8.334], [7.326, 1.817, 5.369], [8.393, 7.156, 11.011], [5.458, 8.414, 12.238], [4.648, 9.55, 13.035], [5.654, 6.8, 12.364], [1.43, 6.865, 7.082], [6.201, 1.003, 11.503], [1.761, 5.754, 5.931], [9.55, 4.459, 10.643], [2.586, 4.663, 12.647], [8.563, 4.352, 5.099], [4.539, 6.034, 11.505], [5.712, 1.647, 7.483], [3.348, 8.371, 10.264], [5.797, 2.002, 5.912], [6.154, 7.41, 16.921], [2.737, 7.598, 7.712], [9.898, 2.016, 5.403], [8.014, 3.125, 21.141], [9.488, 10.124, 22.526], [2.723, 8.011, 15.635], [9.489, 3.124, 22.526], [1.65, 8.374, 21.423], [4.112, 8.415, 19.128], [0.284, 4.872, 22.894], [2.763, 6.624, 21.138], [10.224, 5.207, 15.414], [5.484, 6.626, 20.944], [8.342, 1.375, 22.954], [3.091, 4.874, 22.952], [8.012, 6.627, 21.142], [7.122, 2.131, 12.207], [5.436, 3.293, 18.829], [4.666, 7.371, 15.554], [0.283, 8.375, 22.897], [1.703, 3.043, 14.365], [5.483, 10.124, 20.945], [5.183, 10.189, 18.778], [6.594, 5.04, 19.288], [2.752, 4.846, 17.674], [0.237, 3.123, 20.938], [5.532, 1.374, 22.901], [2.766, 3.124, 21.138], [8.343, 8.376, 22.955], [4.237, 3.123, 22.528], [4.183, 1.536, 18.663], [6.901, 1.375, 21.43], [3.09, 1.375, 22.951], [9.29, 8.638, 18.952], [1.224, 9.936, 17.879], [6.902, 4.875, 21.428], [1.087, 0.927, 15.872], [5.345, 6.652, 18.86], [2.578, 8.363, 17.79], [0.234, 10.123, 20.939], [9.532, 2.93, 16.842], [0.235, 6.625, 20.939], [8.344, 4.877, 22.954], [7.932, 1.421, 17.552], [6.899, 8.376, 21.431], [1.653, 4.873, 21.423], [3.731, 10.039, 17.251], [5.84, 3.363, 15.537], [10.077, 10.259, 15.137], [1.49, 4.722, 19.283], [4.234, 10.124, 22.529], [6.631, 8.344, 19.297], [7.006, 3.257, 17.462], [4.45, 3.688, 16.978], [8.661, 4.926, 16.625], [1.651, 1.375, 21.422], [9.488, 6.625, 22.526], [1.644, 3.117, 17.255], [5.532, 4.874, 22.898], [9.606, 1.7, 14.296], [4.235, 6.623, 22.528], [5.487, 3.123, 20.944], [2.375, 1.091, 17.554], [0.108, 8.378, 14.883], [6.669, 1.314, 19.205], [3.09, 8.374, 22.95], [3.878, 6.578, 17.345], [0.283, 1.375, 22.894], [9.424, 1.351, 18.939], [4.1, 4.868, 19.161], [1.482, 1.534, 19.303], [0.159, 3.143, 18.792], [2.762, 10.125, 21.139], [8.012, 10.125, 21.142], [5.531, 8.374, 22.903], [8.921, 2.171, 12.638], [9.069, 8.179, 12.039], [2.657, 5.353, 15.251], [9.521, 4.878, 18.631], [7.177, 4.757, 15.33], [5.337, 6.501, 13.942], [7.749, 8.365, 17.763], [10.28, 6.788, 18.864], [6.665, 10.005, 17.218], [8.356, 9.746, 12.376], [8.103, 9.895, 14.205], [8.796, 6.88, 17.256], [1.062, 6.726, 15.325], [10.31, 10.185, 19.07], [5.116, 9.308, 14.65], [7.108, 10.22, 11.211], [9.037, 10.348, 16.737], [6.63, 10.259, 15.277], [1.397, 8.016, 19.384], [4.36, 3.552, 14.247], [0.343, 2.652, 15.442]]}, "structure_after_r2SCAN": {"cell_angstrom": [10.5, 10.5, 28.0], "elements": "O O O Si O Si Si Si Si O O O Si O O Si O O Si O Si O O Si O Si O Si O Si O O O O O Si O O Si O Si O O O O O O Si O O O O O O O Si O Si Si Si Si O Si O O O O O Si O O O O Hf O Hf Hf O O O O O O O O O Hf Hf O O O Hf O Hf O O O O Hf O Hf O O O Hf O Hf Hf O O O O Hf Hf Hf O Hf Hf O Hf O O O Hf Hf Hf O O O Hf O Hf O O O O O O O O Hf O O O Ga O O O O O Ga Sn O Ga O O Sn Ga O O O Ga O O Ga", "tags": "101001111001011111000011000010001111110101010010000100011110101101010100221221221222211121211122222122112111212212211112111122121221112121111222111111111111111111111", "positions_angstrom": [[2.659, 5.279, 9.993], [8.64, 5.703, 7.326], [1.886, 9.664, 8.687], [5.654, 4.928, 6.516], [6.681, 10.021, 8.625], [5.457, 0.505, 8.611], [2.801, 4.134, 14.02], [2.981, 5.79, 11.47], [1.507, 4.764, 9.008], [6.353, 4.644, 7.962], [8.553, 8.902, 7.207], [0.366, 3.978, 9.803], [1.719, 0.686, 8.307], [6.618, 1.58, 15.498], [9.594, 6.1, 10.799], [0.02, 0.057, 10.443], [4.342, 9.848, 8.27], [0.974, 9.411, 11.131], [2.967, 1.622, 5.737], [2.766, 3.223, 5.426], [8.082, 9.222, 8.705], [2.188, 3.916, 7.795], [7.915, 7.85, 9.59], [2.311, 8.607, 11.49], [8.873, 7.211, 5.178], [7.969, 4.474, 8.172], [9.904, 9.843, 5.166], [2.728, 4.519, 6.38], [9.539, 3.765, 12.047], [0.227, 0.651, 5.707], [0.451, 7.987, 6.548], [4.494, 1.259, 5.244], [5.332, 1.268, 10.057], [9.358, 10.005, 9.449], [8.259, 4.25, 9.717], [3.202, 8.788, 8.686], [1.011, 1.186, 9.723], [7.12, 6.468, 11.74], [8.563, 2.838, 5.784], [3.076, 9.38, 12.714], [8.208, 5.837, 5.755], [9.691, 0.627, 11.776], [2.876, 1.287, 7.332], [5.102, 0.581, 12.626], [8.455, 3.114, 7.398], [5.592, 3.574, 5.65], [1.182, 6.628, 17.22], [9.53, 8.482, 5.994], [0.432, 0.506, 7.323], [6.58, 5.996, 5.707], [1.726, 0.815, 5.045], [2.074, 7.074, 11.982], [4.114, 5.325, 6.641], [0.811, 6.047, 8.334], [7.326, 1.817, 5.369], [8.406, 7.177, 11.004], [5.485, 8.456, 12.19], [4.652, 9.584, 12.982], [5.669, 6.839, 12.32], [1.43, 6.865, 7.082], [6.182, 1.052, 11.459], [1.761, 5.754, 5.931], [9.575, 4.497, 10.645], [2.595, 4.666, 12.519], [8.563, 4.352, 5.099], [4.56, 6.088, 11.442], [5.712, 1.647, 7.483], [3.357, 8.398, 10.249], [5.797, 2.002, 5.912], [6.07, 7.462, 16.832], [2.737, 7.598, 7.712], [9.898, 2.016, 5.403], [7.903, 3.192, 21.019], [9.377, 10.191, 22.403], [2.662, 8.059, 15.524], [9.379, 3.191, 22.403], [1.54, 8.441, 21.3], [4.02, 8.477, 19.011], [0.173, 4.939, 22.771], [2.653, 6.691, 21.016], [10.181, 5.259, 15.297], [5.374, 6.693, 20.822], [8.232, 1.443, 22.832], [2.981, 4.941, 22.83], [7.901, 6.694, 21.02], [7.095, 2.198, 12.138], [5.354, 3.352, 18.703], [4.596, 7.413, 15.464], [0.172, 8.442, 22.774], [1.634, 3.098, 14.246], [5.373, 10.192, 20.822], [5.106, 10.239, 18.657], [6.504, 5.108, 19.16], [2.676, 4.906, 17.558], [0.126, 3.191, 20.815], [5.421, 1.441, 22.779], [2.655, 3.192, 21.015], [8.232, 8.444, 22.832], [4.127, 3.19, 22.406], [4.113, 1.595, 18.545], [6.79, 1.443, 21.307], [2.98, 1.442, 22.829], [9.201, 8.684, 18.842], [1.157, 10.011, 17.796], [6.792, 4.942, 21.306], [1.049, 0.985, 15.766], [5.253, 6.705, 18.75], [2.493, 8.427, 17.674], [0.124, 10.19, 20.816], [9.465, 2.989, 16.737], [0.124, 6.692, 20.817], [8.233, 4.944, 22.831], [7.864, 1.487, 17.456], [6.788, 8.443, 21.309], [1.542, 4.94, 21.3], [3.661, 10.096, 17.132], [5.795, 3.406, 15.427], [10.033, 10.316, 15.067], [1.392, 4.801, 19.159], [4.124, 10.191, 22.406], [6.54, 8.405, 19.186], [6.939, 3.315, 17.351], [4.391, 3.758, 16.863], [8.607, 4.983, 16.485], [1.541, 1.442, 21.3], [9.377, 6.692, 22.403], [1.569, 3.185, 17.132], [5.422, 4.941, 22.776], [9.55, 1.742, 14.238], [4.125, 6.69, 22.406], [5.376, 3.191, 20.822], [2.312, 1.159, 17.45], [0.072, 8.444, 14.77], [6.582, 1.369, 19.086], [2.979, 8.441, 22.828], [3.791, 6.631, 17.251], [0.172, 1.442, 22.771], [9.34, 1.423, 18.851], [4.004, 4.91, 19.054], [1.402, 1.619, 19.181], [0.08, 3.213, 18.675], [2.652, 10.192, 21.016], [7.901, 10.192, 21.019], [5.42, 8.441, 22.781], [8.889, 2.21, 12.582], [9.063, 8.222, 12.017], [2.614, 5.41, 15.117], [9.435, 4.943, 18.506], [7.131, 4.789, 15.195], [5.315, 6.536, 13.884], [7.669, 8.403, 17.662], [10.203, 6.841, 18.731], [6.626, 10.052, 17.122], [8.34, 9.786, 12.327], [8.065, 9.932, 14.151], [8.717, 6.932, 17.127], [1.007, 6.779, 15.188], [10.202, 10.243, 18.939], [5.085, 9.339, 14.593], [7.1, 10.276, 11.173], [9.016, 10.421, 16.677], [6.592, 10.298, 15.198], [1.3, 8.063, 19.253], [4.302, 3.564, 14.163], [0.297, 2.708, 15.345]]}, "run_times": ["melt and quench of 2 cells with the learned potential PET-MAD, 64 runs (165 atoms): 4,170 to 7,216 s each on 4 vCPUs (AMD EPYC).", "r²SCAN relaxation, 128 runs (165 atoms): 129 to 1,462 s each on 16 vCPUs (AMD EPYC, Intel Xeon).", "HSE06 single point, 4 runs (165 atoms): 573 to 1,313 s each on 16 vCPUs (AMD EPYC, Intel Xeon)."]}